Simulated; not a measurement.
{"what": "Modifying a surface, as before an etch: added S, on bare Mo(100)", "coverage": "12 S atoms in the cell, which is 15.2 per nm², or 3/2 for each (1×1) cell of the unreconstructed face", "series": "The coverage changes, through 1, 2, 4, 6, 8 and 12 in the cell.", "method": "Plane-wave PAW DFT in our DFT code, with a smooth cutoff centred on 570 eV, a shifted 4×4 mesh, a dipole correction, and Gaussian smearing of 0.2 eV, extrapolated to zero. Slabs and gases were relaxed in r²SCAN+rVV10. RPBE and rev-vdW-DF2 are single points on the r²SCAN+rVV10 structures and lattice, and of those only rev-vdW-DF2 has dispersion. The cell keeps the untreated lattice, so a modified layer can be strained. Energies have no zero-point, thermal or spin–orbit terms, and none is a barrier. Each slab's energy had a search for lower electronic states, spin-polarised ones included. Each gas is the lowest of a few shapes, in each functional's own lowest spin, which needn't be the measured ground state.", "starting_surface": "Mo₅₆, over 79.1 Å². The slab was cut from the bulk crystal, with 7 atomic layers. The lowest 2 are held at the bulk's places. It lacks any reconstruction that needs a larger cell or another number of atoms, which the real clean face can have.", "search": "Basin hopping with short anneals, on the learned potentials PET-MAD-XS and PET-MAD-S (1.6), which have no spin, tried 18,281 structures, with the added atoms on the surface, in its bonds and beneath it. From the lowest, 200 more were tried on another learned potential. The surface's own atoms could move, but none was added or lost. A structure didn't count if a molecule had come off, if two like added atoms had bonded, if one lay among the held atoms, or if it stood over 6 Å above the starting top. DFT calculated 16 of them and relaxed 2, with PET-MAD-S choosing the optimiser's steps. The lowest in this cell needn't be the real surface's form, nor one that it can reach.", "known_errors": "This kind's check against measurements passed for structures, and missed for energies and levels. In r²SCAN+rVV10, 25 bond lengths of adatoms on metals, Si and Ge were off by a mean 1.3% (0.03 Å), and the commonest site was right in all 30 layers, though for I on Ni(100) the lowest structure was a rebuilt one, and not the measured overlayer. It overbound H, O, Cl and I on metals by a mean 12% of the bond to the free atom (0.41 eV in 14 cases, against a mark of 8%), and by 28% in the four with a halogen. On those 14, rev-vdW-DF2 erred by 12% and RPBE by 5%. They take the lowest calculated coverage, which can be below the measured one. In r²SCAN+rVV10, eight changes of a work function, ionisation energy or electron affinity were off by a mean 38% (0.51 eV, against a mark of 25%), and 11 of 12 measured signs were right. The largest error was 87% (2.6 eV), for O on diamond, where the search found a rebuilt layer that the real surface needn't have. Against nine measured enthalpies of reactions among main-group gases, the bare electronic energies were off by a mean 2% (0.16 eV) in r²SCAN+rVV10, 8% in RPBE, 5% in rev-vdW-DF2 and 2% in HSE06. Against four of tungsten's fluorides, which also lack spin–orbit coupling, r²SCAN+rVV10 overbound by a mean 7% (0.9 eV). Removal energies haven't been checked against measurements, and aren't etch rates. They can jump by several eV between coverages, with how well the hole heals. Of about 1,600 whose remaining atoms another calculation also reached, a fifth were over 10% lower with the rest in its lowest known form. RPBE's removal energies can be far below the others'. In one test each on Si, TiN and HfO₂, relaxing the slabs in RPBE at its own volume raised them by 1, 5 and 19% (up to 0.65 eV), which closed under a fifth of that difference. A second search, twice as hard and from another seed, ended over 0.05 eV a cell above or below the first in 3 of 78 plain overlayers, and in 33 of 76 rebuilt layers. Those 33 differed by a median 3% of the mean reaction energy (0.04 eV), and four by over 10%. On the same structures and one k-point, VASP differed from our DFT code by a mean 0.7% in both 173 reaction energies (0.01 eV) and 100 removal energies (0.03 eV). Lower structures can still have been missed. A rebuilt layer's shift of levels depends on the structure that its search ended in, which all the methods share. In 76 such layers a second search moved it by a mean 22% (0.24 eV) in r²SCAN+rVV10, and by up to 2 eV, with a change of sign. It moved 78 plain overlayers' shifts by a mean 4%, and seven of those by 0.05 to 0.5 eV. ", "doubts": ["Some of these results are doubtful; see the notes after them."], "lowest_structure_in_r²SCAN+rVV10": "Back bonds broken in the cell: 10. Added atoms that lie beneath a neighbour: 4. Atoms other than H, N, O, S and halogens that lie over 1.2 Å from the starting places that they best match: 4 Mo (up to 2.2 Å). New bonds among the surface's own atoms: 6 Mo–Mo.", "reaction_energies_eV (negative is downhill)": [{"reaction": "1/2 S₂(g) → S(surface)", "mean_from_the_starting_surface": {"r²SCAN+rVV10": -3.0, "RPBE": -2.29, "rev-vdW-DF2": -2.9}, "methods_on_its_sign": "they agree", "mean_from_8_to_12_in_the_cell": {"r²SCAN+rVV10": -1.51, "RPBE": -0.93, "rev-vdW-DF2": -1.51}}, {"reaction": "S(g) → S(surface)", "mean_from_the_starting_surface": {"r²SCAN+rVV10": -5.42, "RPBE": -4.63, "rev-vdW-DF2": -5.36}, "methods_on_its_sign": "they agree"}, {"reaction": "H₂S(g) → S(surface) + H₂(g)", "mean_from_the_starting_surface": {"r²SCAN+rVV10": -2.18, "RPBE": -1.52, "rev-vdW-DF2": -2.13}, "methods_on_its_sign": "they agree"}], "taking_off_an_atom": {"about": "The energy to take one atom of the surface into the gas, alone or with ligands from within 5 Å. PET-MAD-S ranked up to 12 unlike atoms that have enough within that reach, mostly with only their own and the nearest others, and DFT relaxed what the easiest of those left behind. That had no further search, so each value is an upper bound on its reaction's energy in this cell. A lone atom was taken from a modified site. Bonds and moves are net changes, since a like atom can drop into the hole. Only these products were tried.", "from_this_surface": [{"leaves_as": "Mo(g)", "its_unpaired_electrons_in_r²SCAN+rVV10": 6, "energy_eV": {"r²SCAN+rVV10": 7.13, "RPBE": 6.56, "rev-vdW-DF2": 7.84}, "methods_on_the_sign": "they agree", "bonds_cut": {"Mo–Mo": 3, "Mo–S": 5}, "atoms_tried": 3, "largest_move_of_the_rest_Å": 0.17, "doubts": ["Some of these results are doubtful; see the notes after them."], "notes_on_the_results": {"doubts": ["It's magnetic in r²SCAN+rVV10 (11.4 μB over all atoms) but hardly or not at all in RPBE, so that may be r²SCAN's known excess of magnetism."]}}], "from_the_starting_surface": [{"leaves_as": "Mo(g)", "its_unpaired_electrons_in_r²SCAN+rVV10": 6, "energy_eV": {"r²SCAN+rVV10": 6.42, "RPBE": 5.95, "rev-vdW-DF2": 7.12}, "methods_on_the_sign": "they agree", "bonds_cut": {"Mo–Mo": 6}, "atoms_tried": 3, "largest_move_of_the_rest_Å": 0.22, "doubts": ["Some of these results are doubtful; see the notes after them."], "notes_on_the_results": {"doubts": ["It's magnetic in r²SCAN+rVV10 (11.4 μB over all atoms) but hardly or not at all in RPBE, so that may be r²SCAN's known excess of magnetism."]}}]}, "the_modified_layer": {"about": "All in r²SCAN+rVV10, as means over each group. For the surface's own atoms, two numbers are the values before and after the modification. Bonds are judged by distance. A back bond joins two of the starting surface's atoms, other than H and terminal groups, and counts as broken once it's 25% longer or another atom has gone into it. ICOHP (more negative for a stronger covalent bond, and not a bond energy) and the bond order ICOBI come from our DFT code's own, still provisional projection, and compare only between bonds of the same elements. Bader's charges are left out where their basins are in doubt. Löwdin's depend on the projection, and show only trends.", "added_atoms": [{"atoms": "4 S, bonded to 7 Mo, with at least one of those over 0.6 Å above it", "height_over_those_Å": 0.28, "Bader_charge_e": -1.16, "Löwdin_charge_e": 0.05, "S–Mo": {"length_Å": 2.429, "range_Å": [2.4, 2.52], "ICOHP_eV": -2.49, "ICOBI": 0.32}}, {"atoms": "4 S, bonded to 4 Mo", "height_over_those_Å": 1.05, "Bader_charge_e": -0.82, "Löwdin_charge_e": -0.2, "S–Mo": {"length_Å": 2.456, "range_Å": [2.39, 2.54], "ICOHP_eV": -2.95, "ICOBI": 0.49}}, {"atoms": "4 S, bonded to 3 Mo", "height_over_those_Å": 1.72, "Bader_charge_e": -0.71, "Löwdin_charge_e": -0.19, "S–Mo": {"length_Å": 2.399, "range_Å": [2.38, 2.43], "ICOHP_eV": -3.48, "ICOBI": 0.64}}], "lowest_and_highest_added_atom_over_the_starting_top_Å": [-0.62, 2.65], "mean_distance_to_the_nearest_like_added_atom_Å": {"S": 3.14}, "the_surface's_atoms": [{"atoms": "4 Mo, bonded to 1 S of the added atoms", "rise_Å": -0.11, "Bader_charge_e": [0.04, 0.11], "change_of_Löwdin_charge_e": -0.02, "size_of_the_Hirshfeld_moment_μB": [0.04, 0.06], "back_bonds_an_atom": {"before": 8.0, "kept": 8.0}, "kept_back_bonds": {"to": "Mo", "length_Å": [2.725, 2.782], "ICOHP_eV": [-1.95, -1.82], "ICOBI": [0.47, 0.438]}}, {"atoms": "4 Mo, bonded to 2 S of the added atoms", "rise_Å": -0.07, "Bader_charge_e": [0.05, 0.27], "change_of_Löwdin_charge_e": -0.02, "back_bonds_an_atom": {"before": 8.0, "kept": 7.0, "broken": 1.0, "new": {"Mo": 1.0}}, "kept_back_bonds": {"to": "Mo", "length_Å": [2.7, 2.767], "ICOHP_eV": [-2.09, -1.78], "ICOBI": [0.539, 0.433]}}, {"atoms": "8 Mo, bonded to 3 S of the added atoms", "rise_Å": 0.38, "Bader_charge_e": [-0.03, 0.65], "change_of_Löwdin_charge_e": 0.17, "back_bonds_an_atom": {"before": 7.0, "kept": 6.2, "broken": 0.8, "new": {"Mo": 1.2}}, "kept_back_bonds": {"to": "Mo", "length_Å": [2.702, 2.947], "ICOHP_eV": [-2.12, -1.32], "ICOBI": [0.564, 0.342]}}, {"atoms": "4 Mo, bonded to 5 S of the added atoms", "rise_Å": 1.14, "Bader_charge_e": [-0.1, 0.93], "change_of_Löwdin_charge_e": 0.3, "back_bonds_an_atom": {"before": 6.0, "kept": 3.5, "broken": 2.5, "new": {"Mo": 1.5}}, "kept_back_bonds": {"to": "Mo", "length_Å": [2.728, 3.037], "ICOHP_eV": [-2.14, -0.97], "ICOBI": [0.592, 0.301]}}], "broken_back_bonds_in_the_cell": 10, "the_cell's_net_and_summed_absolute_moments_μB": {"before": [6.67, 10.8], "after": [6.95, 11.1], "note": "9.2 of that last sum lies on the held atoms at the slab's back, and not in the modified layer."}}, "levels_eV": {"work_function_before_and_after": {"r²SCAN+rVV10": [4.15, 5.27], "RPBE": [3.91, 5.0], "rev-vdW-DF2": [4.36, 5.3]}, "its_change": {"r²SCAN+rVV10": 1.12, "RPBE": 1.1, "rev-vdW-DF2": 0.94}}, "other_structures": {"others_that_r²SCAN+rVV10_relaxed_to_within_0.01_to_0.2_eV_a_cell": 0}, "structure": {"about": "Relaxed in r²SCAN+rVV10, in Cartesian Å, and without its 32 deepest atoms.", "cell": [[8.893, 0.0, 0.0], [0.0, 8.893, 0.0], [0.0, 0.0, 29.0]], "added": ["S 3.35 7.77 13.95", "S 7.79 3.32 13.95", "S 1.12 5.55 13.95", "S 5.57 1.10 13.95", "S 8.66 0.23 12.60", "S 6.44 6.90 12.60", "S 4.21 4.68 12.60", "S 1.99 2.46 12.60", "S 0.02 6.65 10.68", "S 4.47 2.20 10.68", "S 6.69 4.43 10.68", "S 2.24 8.87 10.68"], "others": ["Mo 8.23 5.11 12.44", "Mo 3.78 0.66 12.44", "Mo 1.56 7.34 12.44", "Mo 6.01 2.89 12.44", "Mo 1.95 4.72 11.82", "Mo 6.40 0.27 11.82", "Mo 8.62 2.49 11.82", "Mo 4.18 6.94 11.82", "Mo 8.81 0.08 10.10", "Mo 2.14 2.31 10.10", "Mo 4.36 4.53 10.10", "Mo 6.59 6.75 10.10", "Mo 0.03 4.41 9.79", "Mo 2.26 6.64 9.79", "Mo 4.48 8.86 9.79", "Mo 6.70 2.19 9.79", "Mo 2.25 4.41 8.31", "Mo 6.70 8.86 8.31", "Mo 0.03 2.19 8.31", "Mo 4.48 6.64 8.31", "Mo 2.21 0.01 8.16", "Mo 6.66 4.46 8.16", "Mo 8.88 6.68 8.16", "Mo 4.43 2.24 8.16"]}, "notes_on_the_results": {"doubts": ["It's magnetic in r²SCAN+rVV10 (11.1 μB over all atoms) but hardly or not at all in RPBE, so that may be r²SCAN's known excess of magnetism.", "Of the starting surface: It's magnetic in r²SCAN+rVV10 (10.8 μB over all atoms) but hardly or not at all in RPBE, so that may be r²SCAN's known excess of magnetism."]}, "run_times": ["r²SCAN+rVV10 relaxation of the starting surface in our DFT code, with other functionals' single points (56 atoms): 2,791 s on 32 vCPUs (AMD EPYC).", "r²SCAN+rVV10 relaxations of a gas in our DFT code, with other functionals' single points, 5 runs (1 to 3 atoms): 29 to 924 s each on 8 vCPUs (AMD EPYC).", "r²SCAN+rVV10 relaxations with the treatment undone, in our DFT code (56 atoms): 1,173 s on 32 vCPUs (AMD EPYC).", "r²SCAN+rVV10 relaxations of the surfaces that products leave behind, in our DFT code, with other functionals' single points, 2 runs (55 to 67 atoms): 1,841 to 2,887 s each on 32 vCPUs (AMD EPYC).", "basin hopping on the learned potentials PET-MAD-XS and PET-MAD-S (1.6), 2 runs (68 atoms): 1,128 to 1,699 s each on 16 vCPUs (AMD EPYC, Intel Xeon).", "random changes to structures, with no calculation: 5 s on 4 vCPUs (AMD EPYC).", "relaxations with a learned potential, and not DFT (68 atoms): 11 s on one shared H100.", "r²SCAN+rVV10 relaxations of a coverage's candidates in our DFT code, with other functionals' single points (68 atoms): 6,439 s on 32 vCPUs (AMD EPYC)."]}